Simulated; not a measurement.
{"formula": "C5H4ClN3O2", "space_group": "Pnma", "property": "Bader charges", "method": {"name": "r²SCAN+rVV10, with Bader's analysis of the density", "program": "our DFT code", "known_error": "In our tests on over 100 crystals, our DFT code's and VASP's mean charges of an element differed by 0.01 e in the median, and by about 0.3 e at most, in perchlorates, where our DFT code's match a calculation with all the electrons."}, "notes": ["Sites are numbered by element in the order of the structure's list, and are given only where an element's atoms differ by 0.05 e or more.", "A Bader charge is not an oxidation state: in a salt it's usually smaller, and in an alloy it also counts how the atoms share the space.", "Our own script averages the atoms' charges, and gives any maximum of the density on a bond between two like atoms of a non-metal or metalloid to those atoms.", "The remaining notes are on the crystal's structure and ground state.", "In a crystal of molecules, the gap in r²SCAN+rVV10 was typically 35 to 45% narrower than by G₀W₀ in our tests."], "structure": {"cell": {"a": 14.422, "b": 5.954, "c": 7.21}, "sites": [["C", "4c", 0.074, 0.25, 0.0591], ["C", "4c", 0.0918, 0.25, 0.8731], ["C", "4c", 0.1493, 0.25, 0.1848], ["C", "4c", 0.2387, 0.25, 0.1009], ["C", "4c", 0.2468, 0.25, 0.9076], ["H", "4c", 0.0037, 0.25, 0.1116], ["H", "4c", 0.0651, 0.25, 0.4082], ["H", "4c", 0.1821, 0.25, 0.4633], ["H", "4c", 0.3153, 0.25, 0.8464], ["O", "4c", 0.3159, 0.25, 0.3795], ["O", "4c", 0.397, 0.25, 0.1269], ["N", "4c", 0.1318, 0.25, 0.3658], ["N", "4c", 0.1755, 0.25, 0.7922], ["N", "4c", 0.3217, 0.25, 0.2083], ["Cl", "4c", -0.0023, 0.25, 0.7233]], "relaxed_in": "r²SCAN+rVV10", "starting_structure": "a measured one from the Crystallography Open Database"}, "values": {"mean_charges_e": {"C": 0.46, "H": 0.31, "O": -0.52, "N": -0.76, "Cl": -0.21}, "charges_of_unlike_sites_e": {"C1": 0.06, "C2": 0.63, "C3": 0.63, "C4": 0.32, "C5": 0.66, "H1": 0.13, "H2": 0.47, "H3": 0.51, "H4": 0.12, "N1": -1.29, "N2": -1.28, "N3": 0.3}, "mean_basin_volumes_Å3": {"C": 8.8, "H": 4.2, "O": 15.3, "N": 12.2, "Cl": 26.9}}, "ground_state": {"method": "r²SCAN+rVV10", "program": "our DFT code", "energy_above_hull_meV_per_atom": 429, "magnetic_order": "none"}, "notes_on_the_results": {"notes": ["The remaining notes are on the crystal's structure and ground state.", "Its volume ends 7% smaller than in the measured structure from which it began. The calculation leaves out thermal and zero-point expansion."]}, "run_times": {"this_property": ["Our DFT code, r²SCAN+rVV10 single point with Bader charges (60 atoms, 60 k-points): 51 s on 16 vCPUs (Intel Xeon)."]}}